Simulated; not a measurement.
{"formula": "CaZrO3", "space_group": "Pm-3m", "property": "relaxed structure and ground state", "method": {"name": "rVV10", "program": "VASP 6.6.1", "in_general": "The crystal is relaxed with density functional theory in VASP, a plane-wave PAW code, using rVV10, a nonlocal van der Waals functional, with spin. DFT starts from a learned potential's guess (PET-MAD or PET-OMat) where that lies near the starting structure, and from the starting structure too where the guess goes far. A few collinear magnetic orders are tried wherever a moment survives, and the relaxation keeps the starting symmetry unless such an order lowers it. All this is at 0 K, for perfectly ordered crystals, without zero-point energy, spin–orbit coupling or a Hubbard U. VASP gives the energies, forces and stresses, and our own optimiser moves the atoms and the cell, with the stress corrected for the finite cutoff."}, "values": {"volume_Å3_per_atom": 14.27, "density_g_per_cm3": 4.17, "formation_energy_eV_per_atom": -3.334, "band_gap_eV": 3.3, "least_direct_gap_eV": 3.65, "magnetic_order": "none"}, "structure": {"cell": {"a": 4.148}, "sites": [["Ca", "1a", 0, 0, 0], ["Zr", "1b", 0.5, 0.5, 0.5], ["O", "3c", 0, 0.5, 0.5]], "relaxed_in": "rVV10", "starting_structure": "a calculated one from the Materials Project", "before_relaxation": {"space_group": "Pm-3m", "cell": {"a": 4.137}, "sites": [["Ca", "1a", 0, 0, 0], ["Zr", "1b", 0.5, 0.5, 0.5], ["O", "3c", 0, 0.5, 0.5]]}}, "notes_on_the_results": {"notes": ["Relaxed CaZrO₃: space group Pm-3m, 5 atoms in the primitive cell, 14.27 Å³ per atom, 4.17 g/cm³", "Neighbours: Ca has 12 O at 2.93 Å [CaO₁₂ cuboctahedron]. Zr has 6 O at 2.07 Å [ZrO₆ octahedron]. O has 2 Zr at 2.07 Å (180° apart) and 4 Ca at 2.93 Å. The shortest Ca–Zr distance is 3.59 Å.", "Formation energy: −3.334 eV per atom, from fcc Ca (space group Fm-3m), hcp Zr (space group P6_3/mmc) and O₂ molecules.", "Magnetism: no moments survive from a start with parallel spins.", "Band gap (rVV10): 3.30 eV, indirect, from R to Γ. The least direct gap is 3.65 eV, at Γ."], "on_the_method": {"caveats": ["At room temperature the crystal is orthorhombic, so a measurement may be of that form and not of this one."]}}, "run_times": {"this_calculation": ["The learned potential PET-MAD, first guess at the structure, which DFT may not use (5 atoms): 21 s on 4 vCPUs (AMD EPYC).", "VASP, rVV10 single point, 2 runs (5 atoms): 19 s (54 k-points, spin-polarised, light settings) and 19 s (7×7×7 k-mesh) on 16 vCPUs.", "The learned potential PET-OMat, finite-difference Hessian to precondition DFT's relaxation (5 atoms): 8 s on 4 vCPUs (Intel Xeon).", "VASP, rVV10 relaxation (5 atoms, 54 k-points, 3 steps): 32 s on 16 vCPUs (AMD EPYC).", "VASP, rVV10 single point with band energies (5 atoms, 128 k-points, bands at 53 k-points): 29 s on 16 vCPUs (AMD EPYC).", "Together these used 28 vCPU-minutes."]}}